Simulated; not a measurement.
{"formula": "ZnBeS2", "space_group": "Pna2_1", "property": "Seebeck coefficient against doping and temperature", "of": {"carriers": "holes"}, "method": {"name": "Boltzmann equation at a constant relaxation time, on r²SCAN's bands with spin–orbit coupling", "program": "The DFT code and BoltzTraP2 26.3.1", "known_error": "In our only tests with gaps over 1 eV in r²SCAN, on three oxides and TiCoSb, whose gaps reach 2.2 eV, it fell short of all 14 measured coefficients, typically by a third."}, "notes": ["BoltzTraP2 interpolated the bands from 427 k-points that symmetry leaves distinct, and misses further points near the edges by about 2 meV.", "Each mass is that of one parabolic band with as many holes and the same conductivity or Seebeck coefficient.", "The values without an axis are for grains of all orientations side by side.", "While one sign of carrier conducts, the coefficient depends on how the relaxation time changes with energy, and not on its length. The second set of values has scattering in proportion to the density of states, which in doped crystals missed measurements by more, nearly always falling short, and sometimes had the wrong sign.", "Doping only moves the Fermi level in the static crystal's bands, which is crude at 10²¹ per cm³. Phonon drag and polarons are left out, and whether the crystal can be so doped or so heated isn't calculated.", "The remaining notes are on the crystal's structure and ground state.", "The gap in r²SCAN is typically 20 to 30% too narrow, by our tests."], "values": {"net_doping_per_cm3": [1e+18, 1e+19, 1e+20, 1e+21], "seebeck_coefficient_microvolt_per_K": {"300 K": [543, 349, 174, 62], "600 K": [657, 460, 268, 114], "900 K": [720, 522, 327, 152]}, "seebeck_coefficient_with_scattering_by_density_of_states_microvolt_per_K": {"300 K": [445, 257, 114, 33], "600 K": [574, 378, 196, 67], "900 K": [642, 444, 253, 97]}, "seebeck_coefficient_by_axis_microvolt_per_K": {"a": {"300 K": [532, 339, 169, 57], "600 K": [647, 450, 259, 106], "900 K": [710, 512, 318, 145]}, "b": {"300 K": [549, 354, 177, 60], "600 K": [656, 459, 267, 112], "900 K": [717, 519, 324, 149]}, "c": {"300 K": [552, 357, 179, 71], "600 K": [672, 474, 283, 125], "900 K": [737, 539, 343, 164]}}, "conductivity_over_relaxation_time_1e18_per_ohm_m_s": {"300 K": [0.025, 0.25, 2.4, 24], "600 K": [0.024, 0.24, 2.4, 24], "900 K": [0.024, 0.24, 2.4, 23]}, "conductivity_over_relaxation_time_by_axis_1e18_per_ohm_m_s": {"a": {"300 K": [0.031, 0.3, 2.9, 25], "600 K": [0.028, 0.28, 2.7, 25], "900 K": [0.026, 0.26, 2.6, 24]}, "b": {"300 K": [0.026, 0.26, 2.6, 25], "600 K": [0.026, 0.26, 2.6, 25], "900 K": [0.025, 0.25, 2.5, 24]}, "c": {"300 K": [0.018, 0.18, 1.8, 22], "600 K": [0.019, 0.19, 2.0, 22], "900 K": [0.021, 0.21, 2.1, 22]}}, "fermi_level_below_the_valence_band_top_eV": {"300 K": [-0.09, -0.03, 0.05, 0.22], "600 K": [-0.25, -0.13, 0.0, 0.2], "900 K": [-0.43, -0.25, -0.06, 0.18]}, "conductivity_mass_in_electron_masses": {"300 K": [1.1, 1.1, 1.2, 1.2], "600 K": [1.2, 1.2, 1.2, 1.2], "900 K": [1.2, 1.2, 1.2, 1.2]}, "seebeck_mass_in_electron_masses": {"300 K": [1.5, 1.5, 1.7, 2.1], "600 K": [1.8, 1.8, 1.8, 2.1], "900 K": [1.9, 1.9, 2.0, 2.1]}, "highest_power_factor_over_relaxation_time_1e10_W_per_m_K2_s": {"300 K": 9.3, "600 K": 31, "900 K": 54}, "doping_at_that_power_factor_per_cm3": {"300 K": 1e+21, "600 K": 1e+21, "900 K": 1e+21}, "seebeck_coefficient_at_that_power_factor_microvolt_per_K": {"300 K": 62, "600 K": 114, "900 K": 152}, "with_a_coefficient_of_at_least_100_microvolt_per_K": {"highest_power_factor_over_relaxation_time_1e10_W_per_m_K2_s": {"300 K": 8.4}, "doping_at_that_power_factor_per_cm3": {"300 K": 3e+20}, "seebeck_coefficient_at_that_power_factor_microvolt_per_K": {"300 K": 101}}, "gap_of_these_bands_eV": 4.01}, "structure": {"cell": {"a": 6.238, "b": 7.251, "c": 5.95}, "sites": [["Zn", "4a", 0.0877, 0.1239, 0], ["Be", "4a", 0.077, 0.6255, 0.0015], ["S", "4a", 0.0669, 0.6096, 0.6447], ["S", "4a", 0.0988, 0.1404, 0.6093]], "relaxed_in": "r²SCAN", "starting_structure": "a calculated one from the Alexandria database"}, "ground_state": {"method": "r²SCAN", "program": "dft", "energy_above_hull_meV_per_atom": 14, "magnetic_order": "none"}, "notes_on_the_results": {"notes": ["The bands have a gap of 4.01 eV, against a gap of 4.03 eV without spin–orbit coupling.", "Within 0.3 eV of their top, the valence bands have maxima at Γ (one valley), at Γ (one valley, 0.04 eV lower) and at Γ (one valley, 0.16 eV lower).", "The highest power factor is sought among the dopings of 10¹⁷ to 10²¹ per cm³ that give the coefficient the carriers' own sign, and leave the Fermi level within 0.5 eV of the gap. At 300, 600 and 900 K it is still rising at one of those limits. At 300 K its coefficient is under 100 μV/K in size, so the carriers' own conduction of heat would leave a poor thermoelectric."]}, "run_times": {"this_property": ["r²SCAN+SOC single point with band energies, 3 runs (16 atoms, 36 k-points): from 21 s (bands at 36 k-points) to 84 s (bands at 249 k-points) on 16 vCPUs (AMD EPYC), summing to 2.9 min.", "BoltzTraP2, band interpolation and Boltzmann transport (16 atoms, 28 bands, 427 irreducible k-points): 12 s on 4 vCPUs (AMD EPYC).", "BoltzTraP2, band interpolation and search for valleys (16 atoms, 28 bands, 427 irreducible k-points): 3 s on 4 vCPUs (AMD EPYC).", "Together these used 47 vCPU-minutes."]}}